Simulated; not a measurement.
{"formula": "Li4TaNb3O12", "space_group": "R3", "property": "point defect", "of": {"defect": "Tm on Li's site", "site": ["Li", "3a", 0, 0, 0.4984]}, "method": {"name": "HSE06 supercell at one k-point, with the atoms relaxed from where r²SCAN left them after a search in PBEsol, and corrected for its size, with r²SCAN's changes of energy in a larger supercell of 220 atoms, with the 4f electrons of Tm held in the core, as many as Tm³⁺ has", "program": "VASP 6.6.1, with our DFT code for the band gap and the permittivities, and pydefect 0.10.1 for the correction", "known_error": "This sort of defect wasn't checked systematically, but donors' levels deeper than 0.1 eV were 0.3 eV from measured ones on average, and anion vacancies' 0.5 eV; any level at which the 4f shell of Tm gains or loses an electron is missing, and so is any charge that needs one; those tests had no larger supercell and no relaxation in the hybrid."}, "notes": ["The 4f electrons of Tm are held in the core, so any band edge, level or trapping that they would bring is left out.", "Only the nearest neighbours are listed, so longer bonds may be left out. An element's sites are numbered in the order in which the structure lists them.", "In such a compound of Nb and Ta, HSE06's gap may be too wide as well as too narrow, and the levels' depths err with it.", "The remaining notes are on the crystal's structure and ground state.", "In a wide-gap oxide of Ti, V, Nb, Ta, Mo or W, the gap in r²SCAN is typically 0 to 15% below the measured edge of absorption, by our tests."], "caution": "Some of these results are doubtful; see the notes after them.", "values": {"host_band_gap_eV": 5.11, "stable_charges": [2, 1, 0], "further_charges_may_be_stable": true, "transition_levels": [{"charges": "+2/+1", "above_valence_band_eV": 4.16, "below_conduction_band_eV": 0.96}, {"charges": "+1/0", "above_valence_band_eV": null, "below_conduction_band_eV": null}], "capture_of_a_carrier": {"charge_before": 1, "captures": "hole", "zero_phonon_line_eV": 4.16, "relaxation_energy_eV": 0.63, "mean_phonon_energy_meV": 78, "huang_rhys_factor": 8.0, "classical_barrier_to_nonradiative_capture_eV": 4.93, "emission_peak_if_radiative_eV": 3.53, "emission_width_at_300_K_eV": 0.55}}, "structure": {"cell": {"a": 5.137, "c": 27.725}, "sites": [["Li", "3a", 0, 0, 0], ["Li", "3a", 0, 0, 0.248], ["Li", "3a", 0, 0, 0.4984], ["Li", "3a", 0, 0, 0.7486], ["Ta", "3a", 0, 0, 0.3573], ["Nb", "3a", 0, 0, 0.1076], ["Nb", "3a", 0, 0, 0.6077], ["Nb", "3a", 0, 0, 0.8577], ["O", "9b", 0.0099, 0.3783, 0.4732], ["O", "9b", 0.0105, 0.6318, 0.723], ["O", "9b", 0.0101, 0.6316, 0.2232], ["O", "9b", 0.0108, 0.3799, 0.9732]], "relaxed_in": "r²SCAN", "starting_structure": "an ordered model of a disordered alloy, made by putting other elements into a structure from the Materials Project or the Crystallography Open Database and relaxing it with the learned potential PET-OMat"}, "ground_state": {"method": "r²SCAN", "program": "our DFT code", "energy_above_hull_meV_per_atom": 1, "magnetic_order": "none"}, "notes_on_the_results": {"notes": ["Charges from +2 to 0 were calculated, in a supercell of 80 atoms whose images lie 10.3 Å apart. There, at one mean-value k-point, away from Γ, VASP relaxed 30 defect structures with PBEsol, and then, with r²SCAN, the best at each charge that the defect held. A relaxation stops, often at its first step in the second functional, once it is predicted to gain under 4 meV more in the first or 8 meV in the second, and that gain is counted. One that runs out of steps may have up to 50 meV left. The size correction (after Kumagai and Oba) uses a static permittivity of 26 to 41 by axis. Each of three sites of Li had its own search through the charges. The numbers here are for the site Li3, on which the defect costs least in PBEsol at a charge of +2. Of the four sites that Li has, only three were calculated.", "VASP then relaxed the perfect cell and two of the defect's structures in HSE06, on the same lattice. The perfect cell's atoms moved by up to 0.02 Å, which gained 0.14 eV, and the defect's structures were given the same moves beforehand. The valence-band top is the perfect cell's highest level, moved by r²SCAN's step from its k-point to the true top. The gap of 5.11 eV is HSE06's by our DFT code on r²SCAN's structure, plus the 0.08 eV by which relaxing widened it at the cell's k-point. These values leave out spin–orbit coupling, which narrows the ground state's gap by 0.05 eV.", "With r²SCAN, VASP also relaxed the states that are stable or nearly so in a larger supercell, of 220 atoms whose images lie 13.6 Å apart, and corrected them likewise. That changed their energies by +0.15 eV at +2 and −0.06 eV at +1. HSE06 wasn't run in that cell, and its energies at those charges are given the same changes. A still larger cell might move a level by up to as much again, either way.", "As the Fermi level rises through the gap, the defect's charge goes from +2 to +1, then 0. (+2/+1) lies 4.16 eV above the valence-band top and 0.96 eV below the conduction-band bottom. (+1/0) isn't settled: at a charge of 0, a further electron may well be held like the one before it, but this method can't show by how much. It isn't known whether the defect can turn negative.", "Counting from the valence-band top, the study from r²SCAN's energies, in HSE06's gap of 5.03 eV on r²SCAN's structure, has (+2/+1) at 4.28 eV; (+1/0) not settled. That study's energy at a charge of +1 isn't plain r²SCAN's, whose self-interaction tends to spread a carrier. The trapped electron's energy is taken from its orbital, as calculated in the same structure without that carrier. Not all of that study's levels are settled.", "At a charge of +2, it has 6 O at 2.12 to 2.30 Å, where Li had 6 O at 2.05 to 2.27 Å. At a charge of +1, with one unpaired electron and 46% of the atoms' spin on one Nb, it has 6 O at 2.13 to 2.31 Å, where Li had 6 O at 2.05 to 2.27 Å.", "The defect's own relaxation in HSE06 gained 0.03 eV at +2 and 0.08 eV at +1. With self-interaction taken out, the study in r²SCAN traps an electron 0.76 eV from the conduction-band bottom, at a charge of +1. Methods can differ by half an eV or more on such a carrier, even on one structure.", "At a charge of +1 the defect can capture a hole from the valence-band top, which frees 4.16 eV. The atoms then move, by 2.0 amu^½ Å in mass-weighted distance, and give 0.63 eV to phonons, so the emission peaks at 3.53 eV. Of that relaxation, 0.30 eV is the correction for the cell's size, mostly for the ions' polarisation beyond it. The motion and its forces are only those within the cell. By the forces that set off that motion, the phonons' mean energy is 78 meV, and so the Huang–Rhys factor is 8.0. That makes the band 0.52 eV wide at half its height in the cold, and 0.55 eV at 300 K. The two states' parabolas cross 4.9 eV up, which is the classical barrier to capture without light. Any error in HSE06's gap passes into these energies. Stiff modes rule the phonons' mean energy, so the Huang–Rhys factor is a lower bound. This isn't the light of a transition within Tm's own d or f shells, which wasn't calculated. In our one test, HSE06 put the emission of C in GaN 0.6 eV too low.", "The levels on the other sites are only for information, and are from r²SCAN's energies in the first supercell, counted from HSE06's valence-band top. On Li1 it costs 0.13 eV more in mid-gap, and has (+2/+1) at 4.46 eV; (+1/0) not settled. On Li2 it costs 0.09 eV more in mid-gap, and has (+2/+1) at 4.43 eV; (+1/0) not settled. So a lower state on another site may have been missed."]}, "run_times": {"this_property": ["Our DFT code, r²SCAN single point (20 atoms, 49 k-points): 5 s on 4 vCPUs (AMD EPYC 9R45).", "Our DFT code, HSE06 single point with band energies (20 atoms, 32 k-points, bands at 6 k-points): 65 s on 16 vCPUs (AMD EPYC).", "Our DFT code, r²SCAN single point with band energies (20 atoms, 108 k-points, bands at 4 k-points): 17 s on 4 vCPUs (AMD EPYC).", "Our DFT code, r²SCAN DFPT Γ-point phonons, permittivity and Born charges with their ground state (20 atoms, 49 k-points, further k-points of its own for the field's response): 37 s on 16 vCPUs (AMD EPYC).", "pydefect, finite-size charge corrections, 38 runs: 2 to 5 s each on 4 vCPUs, summing to 90 s.", "Its runs, timed or not, include those on the perfect crystal, and the semilocal search for the defect's structures."]}}